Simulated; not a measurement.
{"formula": "Mn3O4(OH)2", "space_group": "C2/m", "property": "relaxed structure and formation energy", "method": {"name": "r²SCAN+U (U = 1.7 eV on Mn)", "program": "dft", "known_error": "On oxides and halides with a U in our tests, it missed measured formation enthalpies by 0.03 eV per atom and volumes by 1% on average. Its competing phases and elements may have used any of our builds. Put on one zero, their energies agreed within 0.13 meV per atom in nine of ten, but about one magnetic run in fifty ended in another state."}, "notes": ["A learned potential took the relaxation's first steps, and DFT finished it. No distortion of lower symmetry was looked for, except any that an order of spins or orbitals brings, so the crystal may be unstable against one.", "The hull is built from a list of measured and predicted phases of these elements, in the same method. Most of those were relaxed by a learned potential and then loosely by DFT, which in a few left the potential's cell as it was.", "The energies of the metals with a U, and of O₂, F₂ and Cl₂, each have a shift that is fitted to measured formation enthalpies.", "A label such as Mn1 counts that element's sites, in the structure's order.", "The formation energy is relative to Mn's fitted energy, O₂'s fitted energy and H₂ molecules.", "Our list of phases has no other structure of this formula, so none was compared.", "The relaxed crystal is itself among the listed phases, one from the Materials Project.", "Its gap is called direct or indirect in the zone of the magnetic cell, which is twice as large as the crystal's primitive cell and folds its bands.", "In our tests on oxides, the gap in r²SCAN with a U missed measured ones by 0.5 eV on average, and was about as often too wide as too narrow.", "r²SCAN+U can choose the wrong magnetic order, or give one to a crystal that really has none."], "caution": "Some of these results are doubtful; see the notes after them.", "values": {"formation_energy_eV_per_atom": -1.72, "energy_above_hull_meV_per_atom": 10, "band_gap_eV": 1.28, "gap_is_direct": false, "least_direct_gap_eV": 1.29, "density_g_per_cm3": 4.43, "volume_Å3_per_atom": 8.96, "magnetic_order": "antiferromagnetic", "kind_of_order_is_decided_in_this_method": true, "net_moment_μB_per_formula_unit": 0.0, "dimensions_of_bonding": 3, "is_polar": false, "nearest_neighbours_Å": {"O–H": 0.99, "Mn–O": 1.89}, "neighbours": {"Mn1": "6 O (4 at 1.89 and 2 at 1.94 Å) [MnO₆ octahedron, angles 81 to 99°]", "Mn2": "6 O (5 at 1.90 to 2.06 and 1 at 2.43 Å) [MnO₆ octahedron, uneven bonds, angles 76 to 104°]", "O1": "1 H at 1.80 Å (bonded to another atom) and 3 Mn (2 at 1.90 and 1 at 1.94 Å)", "O2": "1 H at 0.99 Å and 3 Mn (2 at 1.98 and 1 at 2.43 Å, the nearest two 93° apart)", "O3": "3 Mn (2 at 1.89 and 1 at 2.06 Å)", "H": "1 O at 0.99 Å, facing 1 O at 1.80 Å (O–H···O 166°)"}, "shortest_distances_of_other_pairs_Å": {"Mn–Mn": 2.88}, "lowest_mixture_of_other_formulas": [{"formula": "MnO(OH)", "space_group": "P2_1/c", "share_of_atoms": 0.727, "formation_energy_eV_per_atom": -1.69, "structure_is_from": "the Materials Project"}, {"formula": "MnO2", "space_group": "P4_2/mnm", "share_of_atoms": 0.273, "formation_energy_eV_per_atom": -1.836, "structure_is_from": "the Materials Project"}], "energy_above_that_mixture_meV_per_atom": 10}, "structure": {"cell": {"a": 14.884, "b": 2.879, "c": 4.603, "beta": 90.9}, "sites": [["Mn", "2a", 0, 0, 0], ["Mn", "4i", 0.3565, 0, 0.5261], ["O", "4i", 0.1125, 0, 0.2205], ["O", "4i", 0.2031, 0, 0.7005], ["O", "4i", 0.4564, 0, 0.2226], ["H", "4i", 0.1801, 0, 0.9006]], "relaxed_in": "r²SCAN+U (U = 1.7 eV on Mn)", "before_relaxation": {"source": "a calculated one from the Materials Project", "space_group": "C2/m", "cell": {"a": 14.748, "b": 2.887, "c": 4.581, "beta": 90.35}, "sites": [["Mn", "2a", 0, 0, 0], ["Mn", "4i", 0.3551, 0, 0.5276], ["O", "4i", 0.1141, 0, 0.2198], ["O", "4i", 0.2046, 0, 0.7016], ["O", "4i", 0.4551, 0, 0.2252], ["H", "4i", 0.1814, 0, 0.9046]]}}, "notes_on_the_results": {"notes": ["Through its 6 O, Mn1 shares edges with 2 Mn, and corners with 8 Mn (Mn–O–Mn 121 to 129°). Through its 6 O, Mn2 shares edges with 4 Mn, and corners with 4 Mn (Mn–O–Mn 121 to 129°).", "The strongest bonds, judged by their lengths, form a three-dimensional network, which would be layers without the Mn–O bonds of 2.43 Å or more.", "Occupations of the d shells' natural orbitals, out of 1 for each spin, with U = 1.7 eV on Mn: Mn1, majority 0.99 × 3, 0.51, 0.45 and minority 0.34, 0.31, 0.15, 0.13, 0.11; Mn2, majority 0.99 × 3, 0.97, 0.45 and minority 0.25, 0.15, 0.08, 0.07 × 2.", "The electrons with a U may settle in several states, and this is the lowest that a search found in this cell."]}, "run_times": {"relaxation_and_ground_state": ["r²SCAN+U single point, 11 runs (11 atoms, spin-polarised): from 12 s (135 k-points) to 33 s (200 k-points, light settings) on 4 vCPUs (Intel Xeon), summing to 3.6 min.", "r²SCAN+U single point, 20 runs (spin-polarised): from 4 s (22 atoms, 100 k-points, light settings) to 55 s (22 atoms, 240 k-points) on 16 vCPUs, summing to 4.9 min.", "r²SCAN+U search for the lowest filling of the orbitals, 2 runs (spin-polarised, light settings): 14 s (11 atoms, 30 k-points) and 19 s (22 atoms, 18 k-points) on 4 vCPUs (Intel Xeon).", "r²SCAN+U relaxation, 5 runs (spin-polarised): from 10 s (11 atoms, 135 k-points, 7 steps) to 31 s (22 atoms, 60 k-points, 7 steps) on 16 vCPUs, summing to 93 s.", "r²SCAN+U single point with band energies, 3 runs (22 atoms, 240 k-points, spin-polarised): from 21 s (bands at 60 k-points) to 60 s (bands at 30 k-points) on 16 vCPUs, summing to 1.9 min.", "Together these used 2.5 vCPU-hours."]}}